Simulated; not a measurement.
{"formula": "Se", "space_group": "P3_221", "property": "refractive index and optical absorption", "method": {"name": "r²SCAN+rVV10 by independent particles, moved to HSE06's gap, without excitons, local fields, phonons or spin–orbit coupling", "program": "dft", "known_error": "In our tests on 54 crystals with direct gaps over 1.2 eV, it missed the refractive index measured below the gap by 3% on average, while Abbe numbers were about a quarter too high, and absorption near the edge was often only half the measured."}, "notes": ["Local fields would lower the index and the absorption most for light polarised perpendicular to its chains.", "The onsets share the error of HSE06's gap. In our tests on 150 semiconductors to which it gave 1 to 4 eV, HSE06 missed the measured gap by 0.3 eV on average, and was up to about 1 eV too narrow in ionic ones.", "The remaining notes are on the crystal's structure and ground state.", "The gap in r²SCAN+rVV10 is typically 20 to 30% too narrow, by our tests."], "caution": "Some of these results are doubtful; see the notes after them.", "values": {"refractive_index_at_long_wavelengths": 2.8, "electronic_permittivity": 7.84, "refractive_index_at_589_nm": 3.34, "refractive_index_at_589_nm_by_polarisation": {"across c": 3.0, "along c": 3.95}, "birefringence_at_long_wavelengths": 0.676, "birefringence_at_589_nm": 0.943, "abbe_number": null, "onset_of_direct_absorption_at_1_per_μm_eV": 1.97, "onset_above_band_gap_eV": 0.04, "onset_of_direct_absorption_at_10_per_μm_eV": 2.39, "direct_absorption_at_589_nm_per_μm": 5.3, "efficiency_of_an_ideal_solar_cell_0.5_μm_thick_by_direct_absorption_percent": 22.7}, "measured": ["Measured on Se (amorphous): electronic permittivity 6.6 (298 K).", "Measured on Se (amorphous, glassy): refractive index 2.78 (at 589.3 nm).", "Measured on Se (trigonal, P3121): refractive index 3 (single crystal, at 589 nm, in the basal plane).", "Measured on Se (trigonal, P3121): refractive index 3.608 (single crystal, at 1060 nm, along c, 296 K).", "Measured on Se (amorphous): refractive index 2.45 (at 2000 nm).", "Measured on Se (hexagonal, P3121): refractive index 2.5 (in the basal plane, absorption-edge study).", "Measured on Se (trigonal, P3121): refractive index 3.41 (single crystal, at 10600 nm, along c, 296 K).", "Measured on Se (amorphous, glassy): refractive index 2.87 (at 630 nm).", "Measured on Se (trigonal, P3121): refractive index 2.78 (in the basal plane, 300 K, from 9 to 23 um).", "Measured on Se (trigonal, P3121): size of the birefringence 1.04."], "structure": {"cell": {"a": 7.771, "c": 4.859}, "sites": [["Se", "3a", 0.1286, 0, "2/3"], ["Se", "6c", 0.221, 0.6912, 0.0964]], "relaxed_in": "r²SCAN+rVV10", "starting_structure": "a calculated one from the Alexandria database"}, "ground_state": {"method": "r²SCAN+rVV10", "program": "dft", "energy_above_hull_meV_per_atom": 21, "magnetic_order": "none"}, "notes_on_the_results": {"notes": ["Every transition is moved up by 0.61 eV, which makes the least direct gap 1.97 eV, as in HSE06. The band gap in HSE06 is 1.93 eV, and without phonons nothing is absorbed between the two.", "The transition across r²SCAN+rVV10's least direct gap, at L, is allowed: its Kane energy 2|p|²/m is 1.03 eV, as a mean over polarisations (0.23 across c and 2.6 along c).", "The polarisations' onsets lie close together: their spread, from where one reaches 1 per μm to where all do, is 0.05 eV.", "Up to 9 eV, the mean ε₂, smoothed by 0.1 eV, has a peak of 10 at 3.9 eV.", "Light of 589 nm lies above the direct gap, so the index there is the real part of a complex one, which we haven't tested and which can change fast with the wavelength. The mean index rises by 0.1528 from 656 to 486 nm, for an Abbe number of 15.3, which doesn't count, since the crystal absorbs at or near those wavelengths.", "Sunlight (AM1.5G) offers 16.3 mA/cm² above the band gap of 1.93 eV, of which a film 500 nm thick on a mirror, with no reflection at its front, absorbs 15.2. With only the radiative loss of a perfect absorber with that gap, a film's efficiency would be 22.7%.", "Spin–orbit coupling, which is left out, narrows the band gap by 0.14 eV, but hardly changes the least direct one.", "The remaining notes are on the crystal's structure and ground state.", "Another structure of this formula, a measured one (COD 9008579) in space group P3_221 too but with its atoms arranged differently, lies 21 meV per atom below the crystal."]}, "run_times": {"this_property": ["HSE06 single point with band energies (9 atoms, 72 k-points, bands at 4 k-points): 55 s on 16 vCPUs (AMD EPYC).", "r²SCAN+rVV10 single point with independent-particle optics, 2 runs (9 atoms, 72 k-points): 22 s (1 k-point for the optics, 15 empty bands) and 4.5 min (46 empty bands, k·p interpolation between the k-points) on 4 vCPUs (AMD EPYC).", "Together these used 34 vCPU-minutes."]}}